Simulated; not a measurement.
{"formula": "RbNa3Li12Si4O16", "space_group": "I4/m", "property": "band gap under pressure", "method": {"name": "r²SCAN, from cells of slightly less and more volume with the shape and atoms relaxed, at 0 K", "program": "dft", "known_error": "In our tests of r²SCAN on nine mostly stiff crystals without moments, the gap's dE/d ln V was on average 1.0 eV from the measured one and its dE/dP 7 meV per GPa, though a soft crystal's error per GPa can be many times that."}, "notes": ["The remaining notes are on the crystal's structure and ground state.", "The gap in r²SCAN is typically 20 to 30% too narrow, by our tests."], "values": {"gap_slope_with_pressure_meV_per_GPa": 81.8, "gap_slope_with_log_volume_eV": -6.33, "least_direct_gap_slope_with_log_volume_eV": -6.39, "hydrostatic_bulk_modulus_GPa": 77.4}, "structure": {"cell": {"a": 10.843, "c": 6.285}, "sites": [["Rb", "2a", 0, 0, 0], ["Na", "2b", 0, 0, 0.5], ["Na", "4d", 0, 0.5, 0.25], ["Li", "8h", 0.0733, 0.2851, 0], ["Li", "16i", 0.1071, 0.7658, 0.256], ["Si", "8h", 0.2197, 0.5748, 0], ["O", "8h", 0.1067, 0.6739, 0], ["O", "8h", 0.161, 0.4347, 0], ["O", "16i", 0.084, 0.1964, 0.2837]], "relaxed_in": "r²SCAN", "starting_structure": "a calculated one from the Materials Project"}, "ground_state": {"method": "r²SCAN", "program": "dft", "energy_above_hull_meV_per_atom": 0, "band_gap_eV": 5.59, "magnetic_order": "none"}, "notes_on_the_results": {"notes": ["With 2% less and more volume (steps of 0.02 in ln V), and the shape and atoms relaxed, the pressure changes by +1.62 and −1.48 GPa, which is a bulk modulus of 77.4 GPa. Each 1% of volume changes a by 0.36% and c by 0.29%.", "The r²SCAN gap changes by +127 meV when squeezed and by −126 meV when stretched, so dE/d ln V is −6.33 eV and dE/dP is 81.8 meV per GPa.", "The least direct gap changes by +128 meV when squeezed and by −127 meV when stretched, so its dE/d ln V is −6.39 eV and its dE/dP is 82.5 meV per GPa."]}, "run_times": {"this_property": ["r²SCAN relaxation in a fixed cell, 5 runs (36 atoms, 96 k-points): from 10 s (1 step) to 21 s (5 steps) on 16 vCPUs (AMD EPYC), summing to 76 s.", "r²SCAN single point with band energies, 3 runs (36 atoms, 32 k-points): from 7 s (bands at 20 k-points) to 10 s (bands at 36 k-points) on 16 vCPUs (AMD EPYC), summing to 26 s.", "Together these used 27 vCPU-minutes."]}}